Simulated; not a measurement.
{"material": "amorphous Hf₆₁La₃₉ oxide", "family": "amorphous high-κ oxides", "design": {"base": "Hf", "second": "La", "second_percent": 39, "third": null, "third_percent": 0, "fourth": null, "fourth_percent": 0, "nitrogen": 0}, "nominal_atomic_percent": {"Hf": 21.75, "La": 13.9, "O": 64.35}, "method": "One cell of this glass, which learned potentials quenched from the melt and DFT then relaxed. One cell's values scatter about the glass's. Springs kept the hot anions from pairing. So fast a quench leaves more disorder than a real glass has, and the composition may really crystallise or unmix. VASP then calculated the cells in r²SCAN+rVV10 at one k-point, without spin. A cell counts as relaxed if no force is over 0.15 eV/Å. A learned potential proposes how the ions follow a strain or a field, and directions in which it slides are pinned. That can leave one cell's modulus a fifth too high. The moduli are Voigt's averages, an upper bound. Neighbours are counted within 1.32 times the cation's usual distance to its three nearest anions, and their means are over the cations. The mean bond length averages each kind of bond's median. The formation energy is from the elements' crystals and molecules, whose runs had their own cutoff and k-meshes, with no correction. The electrons' responses are plain r²SCAN's. The spectrum is of independent electrons on a finer mesh, with the empty bands raised by HSE06's shift. Tauc's line is fitted where α is 30,000 to 200,000 per cm, and no gap is given where it ends well below the cells' lowest transitions. The index is at 633 nm, from ε∞ in a finite field, with that spectrum's dispersion.", "check_against_measurements": {"summary": "Against measurements on dense films and bulk glasses of oxides and oxynitrides, this method's mean error, and its root-mean-square error in a change, were: density 1% low and 5% (45 cases); Young's modulus 18% low and 21% (29 cases); index 1% high and 3% (34 cases); dielectric constant κ 3% low and 37% (76 cases); Tauc gap 13% low and 23% (31 cases, and 1 with no value). Over amorphous materials of all sorts, they were 1% high and 2% for 50 bond lengths, and 1% high and 13% for 53 coordination numbers. No formation energy or thermal conductivity was compared.", "properties": {"density": {"bar": "met", "least_change_taken_as_resolved": "12%"}, "Young's modulus": {"bar": "missed, with an error in a change of 21% (23% among films), against a bar of 11% and 64% for predicting no change", "least_change_taken_as_resolved": "26%"}, "refractive index": {"bar": "missed, with an error in a change of 4.1% among films, against a bar of 3.5% and 19% for predicting no change", "least_change_taken_as_resolved": "7%"}, "dielectric constant κ": {"bar": "missed, with an error in a change of 37% (45% among films), against a bar of 15% and 90% for predicting no change", "least_change_taken_as_resolved": "57%"}, "Tauc gap": {"bar": "missed, with an error in a change of 23%, against a bar of 9% and 39% for predicting no change", "least_change_taken_as_resolved": "26%"}, "mean bond length": {"bar": "missed, with an error in a change of 2.7% among films, against a bar of 2% and 22% for predicting no change", "least_change_taken_as_resolved": "4%"}, "mean coordination number": {"bar": "missed, with an error in a change of 13% (15% among films), against a bar of 10% and 69% for predicting no change", "least_change_taken_as_resolved": "17%"}}}, "known_limit": "In the comparison with measurements, five of nine films with much La or Zr had a calculated κ of 1.6 to 1.8 times the measured one, though two of LaLuO₃ had a third too little. So a rise in κ that comes from adding either may not be real.", "atoms_in_the_cell": {"Hf": 22, "La": 14, "O": 65}, "density_g_per_cm3": 8.133, "youngs_modulus_gpa": 109.496, "mean_coordination": 6.472, "mean_bond_length_angstrom": 2.269, "formation_energy_ev_per_atom": -3.768, "static_dielectric_constant": 24.857, "refractive_index": 2.078, "tauc_gap_ev": 5.478, "bulk_modulus_gpa": 95.007, "shear_modulus_gpa": 41.859, "electronic_dielectric_constant": 4.196, "hse06_gap_between_levels_at_gamma_ev": 5.469, "failures": [], "structure_from_the_learned_potential": {"cubic_cell_side_angstrom": 11.234, "positions_angstrom": {"Hf": [[7.684, 7.107, 3.818], [7.426, 0.501, 10.176], [7.754, 5.196, 6.328], [9.263, 1.943, 4.994], [3.935, 4.859, 5.298], [4.973, 0.977, 1.199], [5.618, 9.136, 10.986], [8.853, 1.863, 1.518], [0.27, 3.364, 11.155], [9.822, 2.936, 8.292], [3.572, 3.72, 10.873], [9.639, 4.861, 2.514], [1.693, 8.612, 7.692], [4.163, 1.072, 4.651], [0.797, 0.796, 6.083], [10.314, 9.022, 5.104], [1.916, 8.977, 10.983], [7.46, 10.885, 6.998], [3.579, 9.723, 2.506], [4.702, 8.51, 5.305], [8.619, 8.169, 0.602], [2.055, 3.723, 7.767]], "La": [[7.761, 4.887, 10.401], [0.112, 6.293, 9.693], [1.737, 3.101, 3.324], [6.281, 3.458, 3.192], [10.769, 10.939, 9.383], [3.75, 0.126, 8.407], [7.033, 10.474, 3.511], [4.72, 6.571, 1.889], [1.322, 6.837, 2.493], [8.039, 7.937, 8.039], [0.06, 10.905, 1.946], [11.143, 5.724, 5.768], [4.368, 6.593, 8.511], [5.847, 2.896, 7.737]], "O": [[4.444, 6.652, 6.016], [7.589, 0.841, 5.429], [6.17, 9.581, 6.365], [3.411, 8.036, 3.614], [2.216, 1.012, 4.65], [9.287, 6.045, 7.389], [8.357, 3.848, 1.145], [8.923, 9.532, 6.482], [1.153, 10.86, 11.046], [8.685, 3.325, 6.445], [4.55, 5.43, 10.706], [9.915, 4.304, 9.877], [0.162, 4.839, 3.499], [8.718, 3.133, 3.466], [4.785, 3.019, 1.123], [3.85, 8.569, 0.713], [7.534, 9.838, 11.181], [3.208, 5.343, 3.377], [8.927, 7.09, 10.213], [1.166, 10.617, 7.541], [10.235, 9.211, 0.883], [4.662, 1.219, 6.507], [7.931, 2.537, 9.262], [10.149, 1.22, 7.027], [4.058, 2.44, 9.441], [5.948, 8.219, 9.227], [9.069, 0.602, 3.068], [6.044, 4.223, 5.549], [5.231, 11.201, 10.59], [3.365, 9.113, 6.695], [11.136, 2.06, 9.57], [0.076, 4.127, 7.568], [11.23, 10.673, 4.694], [4.064, 3.053, 4.228], [6.462, 5.676, 2.959], [8.878, 6.679, 2.037], [2.002, 6.609, 8.107], [0.096, 8.053, 6.603], [2.017, 4.424, 5.768], [11.19, 2.265, 4.823], [6.987, 1.385, 0.831], [8.906, 5.534, 4.512], [8.445, 10.542, 8.819], [6.753, 5.237, 8.185], [8.744, 8.848, 3.747], [3.146, 9.163, 9.376], [1.678, 9.261, 1.912], [6.042, 8.253, 3.663], [5.452, 10.221, 1.735], [7.247, 7.074, 5.826], [3.22, 0.488, 2.106], [2.049, 3.322, 0.924], [6.555, 7.6, 0.751], [9.294, 0.739, 11.146], [11.163, 7.528, 4.071], [3.971, 4.388, 7.44], [0.504, 8.666, 9.434], [2.043, 1.83, 7.38], [10.936, 5.072, 0.897], [5.691, 1.215, 3.179], [1.512, 7.052, 0.15], [10.874, 2.29, 1.535], [4.47, 10.338, 4.287], [6.302, 0.616, 8.38], [1.774, 4.232, 9.784]]}}, "structure_relaxed_by_dft": {"cubic_cell_side_angstrom": 11.216, "positions_angstrom": {"Hf": [[7.663, 7.088, 3.78], [7.415, 0.503, 10.166], [7.753, 5.21, 6.32], [9.241, 1.936, 4.995], [3.946, 4.845, 5.325], [4.949, 0.964, 1.187], [5.653, 9.098, 10.99], [8.83, 1.852, 1.525], [0.273, 3.364, 11.147], [9.769, 2.947, 8.305], [3.573, 3.706, 10.869], [9.616, 4.843, 2.518], [1.667, 8.601, 7.662], [4.141, 1.054, 4.671], [0.783, 0.81, 6.086], [10.278, 9.026, 5.04], [1.902, 8.934, 10.953], [7.441, 10.887, 6.982], [3.581, 9.687, 2.497], [4.693, 8.484, 5.294], [8.659, 8.193, 0.638], [2.012, 3.753, 7.746]], "La": [[7.688, 5.003, 10.456], [0.073, 6.261, 9.648], [1.748, 3.114, 3.347], [6.252, 3.432, 3.197], [10.75, 10.929, 9.376], [3.724, 0.113, 8.43], [7.006, 10.465, 3.527], [4.721, 6.538, 1.874], [1.323, 6.804, 2.473], [8.043, 7.954, 8.01], [0.125, 10.927, 1.931], [11.155, 5.753, 5.761], [4.327, 6.607, 8.51], [5.866, 2.882, 7.732]], "O": [[4.451, 6.638, 6.037], [7.524, 0.888, 5.429], [6.171, 9.585, 6.298], [3.396, 8.003, 3.609], [2.195, 1.001, 4.644], [9.291, 6.082, 7.359], [8.334, 3.826, 1.14], [8.898, 9.547, 6.417], [1.236, 10.858, 10.976], [8.656, 3.332, 6.461], [4.607, 5.397, 10.685], [9.848, 4.308, 9.867], [0.17, 4.842, 3.49], [8.688, 3.128, 3.468], [4.775, 3.011, 1.156], [3.862, 8.544, 0.693], [7.552, 9.828, 0.008], [3.252, 5.32, 3.389], [8.937, 7.129, 10.209], [1.186, 10.614, 7.539], [10.307, 9.223, 0.814], [4.627, 1.2, 6.532], [7.904, 2.476, 9.255], [10.101, 1.2, 7.024], [4.103, 2.39, 9.5], [5.958, 8.207, 9.206], [9.056, 0.607, 3.098], [6.041, 4.236, 5.553], [5.231, 11.144, 10.576], [3.358, 9.081, 6.678], [11.107, 2.074, 9.559], [0.04, 4.159, 7.584], [11.203, 10.681, 4.666], [4.059, 3.032, 4.275], [6.49, 5.644, 2.896], [8.888, 6.66, 2.02], [1.938, 6.569, 8.009], [0.077, 8.086, 6.545], [2.006, 4.424, 5.754], [11.17, 2.302, 4.856], [6.968, 1.352, 0.86], [8.894, 5.529, 4.501], [8.417, 10.487, 8.816], [6.784, 5.242, 8.196], [8.723, 8.836, 3.64], [3.129, 9.055, 9.329], [1.683, 9.22, 1.891], [6.012, 8.22, 3.62], [5.444, 10.196, 1.734], [7.224, 7.08, 5.788], [3.189, 0.462, 2.091], [2.046, 3.324, 0.946], [6.591, 7.534, 0.724], [9.29, 0.738, 11.13], [11.131, 7.53, 4.021], [3.956, 4.368, 7.455], [0.485, 8.645, 9.403], [2.014, 1.856, 7.372], [10.904, 5.068, 0.884], [5.64, 1.203, 3.175], [1.536, 7.003, 0.125], [10.864, 2.279, 1.548], [4.443, 10.308, 4.282], [6.285, 0.594, 8.375], [1.784, 4.217, 9.781]]}}, "run_times": ["melt and quench on the learned potential PET-MAD-S 1.6 (with VASP's single points, to correct its pressure), 6 runs (101 atoms): 4,842 to 9,749 s each on 4 vCPUs (AMD EPYC, Intel Xeon).", "r²SCAN+rVV10 relaxation in VASP, 6 runs (101 atoms): 539 to 7,584 s each on 16 vCPUs (AMD EPYC, Intel Xeon).", "r²SCAN response to a field in VASP, 4 runs (101 atoms): 1,498 to 3,957 s each on 16 vCPUs (AMD EPYC, Intel Xeon).", "r²SCAN+rVV10 force constants in VASP, 4 runs (101 atoms): 1,097 to 2,203 s each on 16 vCPUs (AMD EPYC, Intel Xeon).", "r²SCAN+rVV10 elastic constants in VASP, 6 runs (101 atoms): 2,130 to 4,072 s each on 16 vCPUs (AMD EPYC, Intel Xeon).", "HSE06 levels in VASP, 4 runs (101 atoms): 458 to 897 s each on 16 vCPUs (AMD EPYC, Intel Xeon).", "r²SCAN optical spectrum in VASP, 4 runs (101 atoms): 696 to 892 s each on 16 vCPUs (AMD EPYC, Intel Xeon)."]}